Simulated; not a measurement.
{"formula": "K3YNp2S6", "space_group": "C2/m", "property": "effective masses", "method": {"name": "r²SCAN+rVV10 without spin–orbit coupling or phonons, as the bare bands' conductivity masses, averaged over each edge's carriers at 300 K", "program": "The DFT code and BoltzTraP2 26.3.1", "known_error": "We have no test on magnets or on f bands, whose masses depend strongly on the functional."}, "notes": ["A carrier's mass is the harmonic mean over directions.", "The distance to the next band is the least at one k-point, among the states within 0.1 eV of the edge.", "A density-of-states mass is that of one band with both spins which would hold as many carriers.", "The moments are held in their order, which a real crystal may have lost at 300 K. Another order, even of nearly the same energy, can halve or double a heavy mass.", "In reality an actinide's 5f bands are much changed by spin–orbit coupling and by correlation, which are left out, so the figures for any edge that is made of them are only a rough guide.", "Coordinates of k are in the reciprocal axes of the conventional cell.", "The remaining notes are on the crystal's structure and ground state.", "A partly filled 5f shell has several states in r²SCAN, and a calculation can end in one that is up to 0.1 eV per atom above the lowest, with another gap and another ranking of the magnetic orders.", "The ground state's moments on neptunium are the spins alone, without the orbital moments that spin–orbit coupling brings. The real moments on neptunium, and their order, may be quite different, or they may vanish.", "r²SCAN puts the filled 5f levels of neptunium too high and the empty ones too low, so the real gap may be much wider than r²SCAN's.", "The ground state's two gaps alone don't show whether spin–orbit coupling has inverted the bands.", "With spin–orbit coupling a gap in r²SCAN+rVV10 is usually too narrow, unless the bands are inverted, so it needn't be nearer the real one than the gap without.", "r²SCAN+rVV10 can choose the wrong magnetic order, or give one to a crystal that really has none."], "caution": "Some of these results are doubtful; see the notes after them.", "values": {"electron_mass_mₑ": 0.42, "electron_masses_by_direction_mₑ": {"along b": 0.34, "along a": 0.34, "normal to the ab plane": 0.76}, "electron_density_of_states_mass_mₑ": 0.72, "effective_density_of_conduction_states_at_300_K_per_cm3": 1.5e+19, "conduction_bottom_at": "zone-boundary point k = (0, 1, 0)", "distance_to_the_next_conduction_band_of_its_spin_eV": 0.49, "distance_to_the_conduction_bottom_of_the_other_spin_eV": 0.36, "hole_mass_mₑ": 1.4, "hole_masses_by_direction_mₑ": {"along a": 0.93, "along b": 0.96, "normal to the ab plane": 13}, "hole_density_of_states_mass_mₑ": 1.6, "effective_density_of_valence_states_at_300_K_per_cm3": 4.8e+19, "valence_top_at": "Γ", "distance_to_the_next_valence_band_of_its_spin_eV": 0.0, "distance_to_the_valence_top_of_the_other_spin_eV": 2.14}, "structure": {"cell": {"a": 7.117, "b": 12.327, "c": 7.632, "beta": 108.11}, "sites": [["K", "2a", 0, 0, 0], ["K", "4g", 0, 0.3328, 0], ["Y", "2d", 0, 0.5, 0.5], ["Np", "4h", 0, 0.1666, 0.5], ["S", "4i", 0.2418, 0, 0.7065], ["S", "8j", 0.2324, 0.3364, 0.7065]], "relaxed_in": "r²SCAN+rVV10", "starting_structure": "a calculated one from the Alexandria database"}, "ground_state": {"method": "r²SCAN+rVV10", "program": "dft", "energy_above_hull_meV_per_atom": 0, "magnetic_order": "ferromagnetic", "kind_of_order_is_decided_in_this_method": false}, "notes_on_the_results": {"notes": ["Spin–orbit coupling, which is left out, takes much of r²SCAN+rVV10's gap, so the real masses may be far from these, and even several times lighter.", "HSE06 puts the conduction bottom at zone-boundary point k = (0.5, 0.5, −0.5), so the electrons' masses may differ from these.", "The gap of these bands, 0.64 eV, is well under HSE06's, 1.56, so their edges may be other states than the real ones, or have other shapes.", "The remaining notes are on the crystal's structure and ground state.", "The magnetic order is undecided, since the lowest states are too close to rank with confidence.", "The gap depends on the order: in r²SCAN+rVV10 and on the same k-points, another state, with opposed spins and no net moment, has a gap that is 0.15 eV wider."]}, "run_times": {"this_property": ["r²SCAN+rVV10 single point with band energies, 6 runs (12 atoms, 160 k-points, spin-polarised): from 27 s (bands at 55 k-points) to 2.3 min (bands at 320 k-points) on 16 vCPUs, summing to 10 min.", "BoltzTraP2, band interpolation and Boltzmann transport (12 atoms, 7 bands, 716 irreducible k-points): 26 s on 4 vCPUs (Intel Xeon).", "Together these used 2.7 vCPU-hours."]}}